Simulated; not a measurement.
{"formula": "La12Ru6Sn", "space_group": "Im-3", "property": "Bader charges", "method": {"name": "r²SCAN, with Bader's analysis of the density", "program": "our DFT code", "known_error": "In our tests on over 100 crystals, our DFT code's and VASP's mean charges of an element differed by 0.01 e in the median, and by about 0.3 e at most, in perchlorates, where our DFT code's match a calculation with all the electrons."}, "notes": ["A Bader charge is not an oxidation state: in a salt it's usually smaller, and in an alloy it also counts how the atoms share the space.", "Our own script averages the atoms' charges, and gives any maximum of the density on a bond between two like atoms of a non-metal or metalloid to those atoms.", "Electrons between the atoms, as in an electride, count as an atom's unless the density has a maximum there.", "The values leave out spin–orbit coupling."], "values": {"mean_charges_e": {"La": 0.93, "Ru": -1.48, "Sn": -1.72}, "mean_basin_volumes_Å3": {"La": 27.6, "Ru": 26.4, "Sn": 49.9}, "electrons_outside_the_atoms_per_formula_unit": 0.55}, "structure": {"cell": {"a": 10.304}, "sites": [["La", "24g", 0, 0.1949, 0.3115], ["Ru", "12e", 0.1334, 0, 0.5], ["Sn", "2a", 0, 0, 0]], "relaxed_in": "r²SCAN", "starting_structure": "a calculated one from the Alexandria database"}, "ground_state": {"method": "r²SCAN", "program": "our DFT code", "energy_above_hull_meV_per_atom": 86, "magnetic_order": "none"}, "notes_on_the_results": {"notes": ["The density has maxima away from the nuclei, whose 0.55 electrons per formula unit belong to no atom."]}, "run_times": {"this_property": ["Our DFT code, r²SCAN single point with Bader charges (19 atoms, 6×6×6 k-mesh): 31 s on 16 vCPUs (Intel Xeon)."]}}